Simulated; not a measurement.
{"formula": "YTa3N6", "space_group": "P2_1/m", "property": "infrared spectrum", "method": {"name": "r²SCAN, from the harmonic vibrations at Γ and the Born charges", "program": "dft", "known_error": "In our tests of r²SCAN on 200 measured infrared and Raman lines of 41 crystals, half of the frequencies were within 1.6% and nine in ten within 7%, soft ones worst, but no intensity was compared with a measurement."}, "notes": ["By symmetry, the optical modes are 20Ag + 10Bg, seen in Raman spectra alone; and 9Au + 18Bu, seen in infrared spectra alone.", "Only a few kinds of bond are examined in naming a mode's motion, so it may also stretch others.", "The lines are at their harmonic, transverse frequencies, and a negative one is imaginary. Stability away from Γ wasn't calculated. Intensities are areas, averaged over directions and for a mole of the formula as it's written. A relative one has the largest as 100, and is null where symmetry forbids the line. Brackets give the direction of the field that is absorbed. Only the main shares of the kinetic energy are given.", "The values leave out spin–orbit coupling."], "caution": "Some of these results are doubtful; see the notes after them.", "structure": {"cell": {"a": 8.531, "b": 3.151, "c": 8.862, "beta": 107.64}, "sites": [["Y", "2e", 0.0761, 0.25, 0.1959], ["Ta", "2e", 0.1641, 0.25, 0.5853], ["Ta", "2e", 0.4849, 0.25, 0.3273], ["Ta", "2e", 0.6807, 0.25, 0.0098], ["N", "2e", 0.1389, 0.25, 0.9496], ["N", "2e", 0.3866, 0.25, 0.5332], ["N", "2e", 0.4719, 0.25, 0.0956], ["N", "2e", 0.6928, 0.25, 0.767], ["N", "2e", 0.7542, 0.25, 0.2732], ["N", "2e", 0.9259, 0.25, 0.5918]], "relaxed_in": "r²SCAN", "starting_structure": "a calculated one from the Alexandria database"}, "values": {"infrared_active_lines": 27, "strongest_line_cm-1": 304, "its_intensity_km_per_mol": 5838, "total_intensity_km_per_mol": 24487, "highest_polar_longitudinal_frequency_cm-1": 789, "lines": [{"frequency_cm-1": -3, "symmetry": "Au (∥ b)", "relative_intensity": 13, "raman_active": false, "kinetic_energy": "Ta 78%"}, {"frequency_cm-1": 16, "symmetry": "Bg", "relative_intensity": null, "raman_active": true, "kinetic_energy": "Ta 96%"}, {"frequency_cm-1": 60, "symmetry": "Au (∥ b)", "relative_intensity": 0, "raman_active": false, "kinetic_energy": "Ta 96%"}, {"frequency_cm-1": 78, "symmetry": "Bu (⊥ b)", "relative_intensity": 6, "raman_active": false, "kinetic_energy": "Ta 64%, N 26%"}, {"frequency_cm-1": 82, "symmetry": "Ag", "relative_intensity": null, "raman_active": true, "kinetic_energy": "Ta 68%, N 17%, Y 15%"}, {"frequency_cm-1": 82, "symmetry": "Bg", "relative_intensity": null, "raman_active": true, "kinetic_energy": "Ta 96%"}, {"frequency_cm-1": 87, "symmetry": "Au (∥ b)", "relative_intensity": 10, "raman_active": false, "kinetic_energy": "Y 52%, Ta 40%"}, {"frequency_cm-1": 89, "symmetry": "Bg", "relative_intensity": null, "raman_active": true, "kinetic_energy": "Ta 99%"}, {"frequency_cm-1": 102, "symmetry": "Ag", "relative_intensity": null, "raman_active": true, "kinetic_energy": "Ta 94%"}, {"frequency_cm-1": 112, "symmetry": "Bu (⊥ b)", "relative_intensity": 2, "raman_active": false, "kinetic_energy": "Ta 85%"}, {"frequency_cm-1": 121, "symmetry": "Ag", "relative_intensity": null, "raman_active": true, "kinetic_energy": "Ta 73%, Y 25%"}, {"frequency_cm-1": 126, "symmetry": "Bu (⊥ b)", "relative_intensity": 2, "raman_active": false, "kinetic_energy": "Ta 68%, Y 21%"}, {"frequency_cm-1": 134, "symmetry": "Bg", "relative_intensity": null, "raman_active": true, "kinetic_energy": "Y 93%"}, {"frequency_cm-1": 142, "symmetry": "Ag", "relative_intensity": null, "raman_active": true, "kinetic_energy": "Ta 81%"}, {"frequency_cm-1": 183, "symmetry": "Bu (⊥ b)", "relative_intensity": 11, "raman_active": false, "kinetic_energy": "Y 52%, Ta 38%"}, {"frequency_cm-1": 186, "symmetry": "Ag", "relative_intensity": null, "raman_active": true, "kinetic_energy": "Ta 63%, N 24%"}, {"frequency_cm-1": 192, "symmetry": "Bu (⊥ b)", "relative_intensity": 0, "raman_active": false, "kinetic_energy": "Ta 75%, Y 22%"}, {"frequency_cm-1": 197, "symmetry": "Ag", "relative_intensity": null, "raman_active": true, "kinetic_energy": "Ta 60%, Y 36%"}, {"frequency_cm-1": 208, "symmetry": "Bu (⊥ b)", "relative_intensity": 26, "raman_active": false, "kinetic_energy": "Y 51%, Ta 28%, N 21%"}, {"frequency_cm-1": 217, "symmetry": "Ag", "relative_intensity": null, "raman_active": true, "kinetic_energy": "Y 56%, Ta 33%"}, {"frequency_cm-1": 241, "symmetry": "Au (∥ b)", "relative_intensity": 85, "raman_active": false, "kinetic_energy": "N 79%, Y 18%", "motion": "stretches Ta–N"}, {"frequency_cm-1": 251, "symmetry": "Ag", "relative_intensity": null, "raman_active": true, "kinetic_energy": "Ta 54%, N 24%, Y 23%"}, {"frequency_cm-1": 261, "symmetry": "Bu (⊥ b)", "relative_intensity": 14, "raman_active": false, "kinetic_energy": "N 54%, Ta 42%"}, {"frequency_cm-1": 281, "symmetry": "Au (∥ b)", "relative_intensity": 55, "raman_active": false, "kinetic_energy": "N 93%", "motion": "stretches Ta–N"}, {"frequency_cm-1": 292, "symmetry": "Ag", "relative_intensity": null, "raman_active": true, "kinetic_energy": "Ta 51%, N 36%"}, {"frequency_cm-1": 304, "symmetry": "Bu (⊥ b)", "relative_intensity": 100, "raman_active": false, "kinetic_energy": "N 72%, Ta 21%", "motion": "stretches Ta–N"}, {"frequency_cm-1": 353, "symmetry": "Bg", "relative_intensity": null, "raman_active": true, "kinetic_energy": "N 100%", "motion": "stretches Ta–N"}, {"frequency_cm-1": 373, "symmetry": "Ag", "relative_intensity": null, "raman_active": true, "kinetic_energy": "N 96%", "motion": "stretches Ta–N"}, {"frequency_cm-1": 403, "symmetry": "Au (∥ b)", "relative_intensity": 0, "raman_active": false, "kinetic_energy": "N 99%", "motion": "stretches Ta–N"}, {"frequency_cm-1": 404, "symmetry": "Bg", "relative_intensity": null, "raman_active": true, "kinetic_energy": "N 100%", "motion": "stretches Ta–N"}, {"frequency_cm-1": 406, "symmetry": "Bu (⊥ b)", "relative_intensity": 21, "raman_active": false, "kinetic_energy": "N 90%", "motion": "stretches Ta–N"}, {"frequency_cm-1": 410, "symmetry": "Ag", "relative_intensity": null, "raman_active": true, "kinetic_energy": "N 92%", "motion": "stretches Ta–N"}, {"frequency_cm-1": 422, "symmetry": "Bu (⊥ b)", "relative_intensity": 0, "raman_active": false, "kinetic_energy": "N 97%"}, {"frequency_cm-1": 438, "symmetry": "Bg", "relative_intensity": null, "raman_active": true, "kinetic_energy": "N 99%", "motion": "stretches Ta–N"}, {"frequency_cm-1": 469, "symmetry": "Bu (⊥ b)", "relative_intensity": 41, "raman_active": false, "kinetic_energy": "N 93%", "motion": "stretches Ta–N"}, {"frequency_cm-1": 474, "symmetry": "Ag", "relative_intensity": null, "raman_active": true, "kinetic_energy": "N 98%"}, {"frequency_cm-1": 474, "symmetry": "Au (∥ b)", "relative_intensity": 0, "raman_active": false, "kinetic_energy": "N 99%", "motion": "stretches Ta–N"}, {"frequency_cm-1": 530, "symmetry": "Au (∥ b)", "relative_intensity": 0, "raman_active": false, "kinetic_energy": "N 100%", "motion": "stretches Ta–N"}, {"frequency_cm-1": 533, "symmetry": "Bu (⊥ b)", "relative_intensity": 8, "raman_active": false, "kinetic_energy": "N 98%", "motion": "stretches Ta–N"}, {"frequency_cm-1": 540, "symmetry": "Bg", "relative_intensity": null, "raman_active": true, "kinetic_energy": "N 100%", "motion": "stretches Ta–N"}, {"frequency_cm-1": 541, "symmetry": "Ag", "relative_intensity": null, "raman_active": true, "kinetic_energy": "N 98%"}, {"frequency_cm-1": 557, "symmetry": "Ag", "relative_intensity": null, "raman_active": true, "kinetic_energy": "N 99%", "motion": "stretches Ta–N"}, {"frequency_cm-1": 563, "symmetry": "Bu (⊥ b)", "relative_intensity": 10, "raman_active": false, "kinetic_energy": "N 99%", "motion": "stretches Ta–N"}, {"frequency_cm-1": 576, "symmetry": "Ag", "relative_intensity": null, "raman_active": true, "kinetic_energy": "N 98%", "motion": "stretches Ta–N"}, {"frequency_cm-1": 591, "symmetry": "Au (∥ b)", "relative_intensity": 9, "raman_active": false, "kinetic_energy": "N 99%", "motion": "stretches Ta–N"}, {"frequency_cm-1": 597, "symmetry": "Bg", "relative_intensity": null, "raman_active": true, "kinetic_energy": "N 99%", "motion": "stretches Ta–N"}, {"frequency_cm-1": 624, "symmetry": "Bu (⊥ b)", "relative_intensity": 1, "raman_active": false, "kinetic_energy": "N 97%", "motion": "stretches Ta–N"}, {"frequency_cm-1": 636, "symmetry": "Bu (⊥ b)", "relative_intensity": 1, "raman_active": false, "kinetic_energy": "N 98%", "motion": "stretches Ta–N"}, {"frequency_cm-1": 638, "symmetry": "Bg", "relative_intensity": null, "raman_active": true, "kinetic_energy": "N 100%", "motion": "stretches Ta–N"}, {"frequency_cm-1": 646, "symmetry": "Ag", "relative_intensity": null, "raman_active": true, "kinetic_energy": "N 99%", "motion": "stretches Ta–N"}, {"frequency_cm-1": 693, "symmetry": "Ag", "relative_intensity": null, "raman_active": true, "kinetic_energy": "N 98%", "motion": "stretches Ta–N"}, {"frequency_cm-1": 697, "symmetry": "Bu (⊥ b)", "relative_intensity": 2, "raman_active": false, "kinetic_energy": "N 99%", "motion": "stretches Ta–N"}, {"frequency_cm-1": 710, "symmetry": "Ag", "relative_intensity": null, "raman_active": true, "kinetic_energy": "N 100%", "motion": "stretches Ta–N"}, {"frequency_cm-1": 743, "symmetry": "Bu (⊥ b)", "relative_intensity": 0, "raman_active": false, "kinetic_energy": "N 98%", "motion": "stretches Ta–N"}, {"frequency_cm-1": 777, "symmetry": "Ag", "relative_intensity": null, "raman_active": true, "kinetic_energy": "N 98%", "motion": "stretches Ta–N"}, {"frequency_cm-1": 787, "symmetry": "Bu (⊥ b)", "relative_intensity": 0, "raman_active": false, "kinetic_energy": "N 99%", "motion": "stretches Ta–N"}, {"frequency_cm-1": 808, "symmetry": "Ag", "relative_intensity": null, "raman_active": true, "kinetic_energy": "N 98%", "motion": "stretches Ta–N"}]}, "ground_state": {"method": "r²SCAN", "program": "dft", "energy_above_hull_meV_per_atom": 58, "magnetic_order": "none"}, "notes_on_the_results": {"notes": ["The second strongest line, at 241 cm⁻¹, is 85% as strong as the strongest, so a small error could make them change places.", "The Born charges, as means over directions and each element's atoms, are 4.37 for Y, 6.69 for Ta and −4.07 for N. A line's dipole needn't follow from the mean Born charges, since their principal values run from 3.44 to 5.42 for Y, from 4.14 to 8.99 for Ta and from −5.37 to −2.65 for N.", "The lowest vibration at Γ, at 3i cm⁻¹, is too near zero to tell whether the crystal would distort.", "The remaining notes are on the crystal's structure and ground state.", "At its size, the gap in r²SCAN is typically 20 to 40% too narrow, by our tests, and can be under half the real one."]}, "run_times": {"this_property": ["r²SCAN DFPT Γ-point phonons, permittivity and Born charges with their ground state (20 atoms, 90 k-points, further k-points of its own for the field's response): 2.9 min on 16 vCPUs (AMD EPYC).", "r²SCAN DFPT Γ-point phonons with their ground state (20 atoms, 384 k-points): 2.7 min on 16 vCPUs (AMD EPYC).", "Together these used 90 vCPU-minutes."]}}